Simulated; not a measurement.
{"formula": "Fe4GeO8", "space_group": "C2/m", "property": "magnetic ground state among collinear orders", "method": {"name": "r²SCAN+U (U = 2.5 eV on Fe)", "program": "dft", "known_error": "On oxides and halides with a U in our tests, it told rightly whether a magnet has a net moment or is an antiferromagnet in 158 of 184, missed measured ordered moments by 0.3 μB on average, and gave an order to 10 of 11 that really have none. Its competing phases and elements may have used any of our builds. Put on one zero, their energies agreed within 0.13 meV per atom in nine of ten, but about one magnetic run in fifty ended in another state."}, "notes": ["The moments are spins alone, and a site's is that within a sphere whose radius is about 0.4 of its atom's shortest bond.", "A label such as Fe1 counts that element's sites, in the structure's order.", "In our tests on oxides, the gap in r²SCAN with a U missed measured ones by 0.5 eV on average, and was about as often too wide as too narrow."], "caution": "Some of these results are doubtful; see the notes after them.", "values": {"magnetic_order": "antiferromagnetic", "kind_of_order_is_decided_in_this_method": true, "net_moment_μB_per_formula_unit": 0.0, "site_moments_μB": {"Fe1": [3.94, -3.94], "Fe2": [3.69, -3.69], "O1": [0.06, -0.06], "O3": [0.04, -0.04], "O4": [0.13, -0.13]}, "list_of_orders": [{"order": "the ground state's order (spins opposed in all of the Fe1–Fe1 pairs at 3.05 Å, all of the Fe1–Fe2 pairs at 3.32 Å, all of the Fe2–Fe2 pairs at 3.72 Å and none of the Fe1–Fe2 pairs at 5.08 Å)", "energy_meV_per_magnetic_atom": -174}, {"order": "spins opposed in all of the Fe1–Fe1 pairs at 3.05 Å, all of the Fe1–Fe2 pairs at 3.32 Å, none of the Fe2–Fe2 pairs at 3.72 Å and none of the Fe1–Fe2 pairs at 5.08 Å", "energy_meV_per_magnetic_atom": -171}, {"order": "spins opposed in all of the Fe1–Fe1 pairs at 3.05 Å, all of the Fe1–Fe2 pairs at 3.32 Å, all of the Fe2–Fe2 pairs at 3.72 Å and all of the Fe1–Fe2 pairs at 5.08 Å", "energy_meV_per_magnetic_atom": -168}, {"order": "parallel spins", "energy_meV_per_magnetic_atom": 0}]}, "structure": {"cell": {"a": 12.534, "b": 3.031, "c": 9.564, "beta": 125.32}, "sites": [["Fe", "4i", 0.2441, 0, 0.6411], ["Fe", "4i", 0.463, 0, 0.2842], ["Ge", "2a", 0, 0, 0], ["O", "4i", 0.1096, 0, 0.6922], ["O", "4i", 0.1587, 0, 0.2109], ["O", "4i", 0.354, 0, 0.5402], ["O", "4i", 0.4445, 0, 0.0735]], "relaxed_in": "r²SCAN+U (U = 2.5 eV on Fe)", "starting_structure": "a calculated one from the Open Quantum Materials Database"}, "ground_state": {"method": "r²SCAN+U", "program": "dft", "energy_above_hull_meV_per_atom": 58}, "notes_on_the_results": {"notes": ["By their coarse meshes of k-points, the list's energies can be several meV off.", "Spins are opposed in all of the Fe1–Fe1 pairs at 3.03 Å and in all of the Fe2–Fe2 pairs at 3.03 Å.", "This is the lowest state found from 27 collinear starts. The list's distances and energies, per Fe, are from rougher runs with fewer k-points, on the structure relaxed from parallel spins. With the two compared states relaxed and with the full k-points, this state lies 185 meV per Fe below parallel spins. The list leaves out further states, from −165 up.", "By our own fit to the orders' energies, the couplings compete. So a non-collinear order, which this search leaves out, may be lower.", "In its magnetic order, a distortion strains the crystal by up to 0.3% and shifts atoms by up to 0.03 Å, which is averaged out in the structure that is given. Before that averaging, Fe1 has 6 O at 1.94 to 2.12 Å."]}}